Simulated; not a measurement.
{"formula": "ScZrCo10", "space_group": "Pmmm", "property": "plasma frequency and Fermi velocity", "method": {"name": "r²SCAN", "program": "The DFT code and BoltzTraP2 26.3.1", "known_error": "In our tests on 28 metals, its plasma frequencies missed the measured ones by 13% in the median and were mostly too high, most of all in the magnets Fe and FeSn, at 1.7 and 2.6 times the measured."}, "notes": ["BoltzTraP2 interpolated the bands from 1440 irreducible k-points. The sums over the Fermi surface are at 300 K, without spin–orbit coupling. The plasma frequency is Drude's, unscreened. All electrons are taken to have one mean free path λ, which isn't calculated. Correlations that make electrons heavier are left out.", "These are the figures of the magnetic order that is given, and can change much with that order.", "The remaining notes are on the crystal's structure and ground state.", "r²SCAN puts the magnetic metals Cr, Fe and Co too low in energy beside many of their compounds, so one that has been made can seem unstable, most of all where that element is among its competing phases.", "r²SCAN can give a metal moments that are too large, or that the real one lacks, and can choose the wrong order."], "structure": {"cell": {"a": 3.947, "b": 4.778, "c": 8.233}, "sites": [["Sc", "1a", 0, 0, 0], ["Zr", "1g", 0, 0.5, 0.5], ["Co", "1d", 0.5, 0, 0.5], ["Co", "1f", 0.5, 0.5, 0], ["Co", "2q", 0, 0, 0.3328], ["Co", "2r", 0, 0.5, 0.162], ["Co", "4v", 0.5, 0.2495, 0.2501]], "relaxed_in": "r²SCAN", "starting_structure": "a calculated one from the Alexandria database"}, "values": {"plasma_frequency_eV": 3.87, "rms_fermi_velocity_1e5_m_per_s": 2.98, "resistivity_times_mean_free_path_1e-16_ohm_m2": 12.7, "lowest_plasma_frequency_eV": 3.48, "highest_plasma_frequency_eV": 4.46, "resistivity_times_mean_free_path_along_best_axis_1e-16_ohm_m2": 11.3, "resistivity_times_mean_free_path_along_worst_axis_1e-16_ohm_m2": 13.8, "spin_polarisation_of_current_percent": 55}, "ground_state": {"method": "r²SCAN", "program": "dft", "energy_above_hull_meV_per_atom": 59, "magnetic_order": "ferromagnetic"}, "notes_on_the_results": {"notes": ["The plasma frequency is 4.46 eV along a, 3.59 along b and 3.48 along c, with a root mean square of 3.87.", "The resistivity times λ is 11.3 × 10⁻¹⁶ Ω m² along a, 13.2 along b and 13.8 along c, with a harmonic mean of 12.7.", "The mean plasma frequency is 3.40 eV for the majority spin and 1.84 eV for the minority spin, which add in squares. In these sums the two spins have 0.21 and 0.62 states per eV and atom, with root-mean-square velocities of 5.20 and 1.64 × 10⁵ m/s. With one relaxation time, the current's spin polarisation is 55%, in favour of the majority spin."]}, "run_times": {"this_property": ["r²SCAN single point with band energies, 12 runs (12 atoms, 576 k-points, spin-polarised): from 20 s (bands at 288 k-points) to 70 s (bands at 320 k-points) on 16 vCPUs, summing to 6.8 min.", "BoltzTraP2, band interpolation and Boltzmann transport, 4 runs (12 atoms, 22 bands): from 10 s (92 irreducible k-points) to 22 s (1,440 irreducible k-points) on 4 vCPUs, summing to 62 s.", "Together these used 1.9 vCPU-hours."]}}